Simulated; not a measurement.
{"material": "AlN with Ga on 8.33% of the cation sites, stress-free", "wanted": "its permittivity, stiffness and piezoelectric constants", "series": ["AlN with 4 X on cation sites, in a cell of 48 formula units, stress-free: the element X changes", "Wurtzites with 4 Ga on cation sites, in a cell of 48 formula units, stress-free: the host changes", "AlN with n Ga on cation sites, in a cell of 48 formula units, stress-free: the number n changes"], "method": "Plane-wave PAW DFT in our DFT code, at 0 K, in a neutral periodic cell of 48 formula units, Al44Ga4N48, with a smooth cutoff centred at 570 eV (510 in HSE06). Structures were searched with the learned potential PET-MAD, and relaxed on the forces of r²SCAN+rVV10. The cations are in one fixed quasi-random arrangement. The cell's a and c are relaxed, and it keeps its hexagonal shape. Values in r²SCAN, PBEsol, LDA and HSE06 are each relaxed again in that functional, on its own lattice. Gaps are between the last filled and the first empty level on four k-points that include Γ, after a search for lower electronic states. Optical permittivities and Born charges are by perturbation theory, on k-points that our DFT code refines. The ions' harmonic response, the stiffness and the Berry phases are by finite differences on the k-point (¼, ¼, ¼), and in HSE06 on those four points.", "definitions": "Permittivities are relative and at fixed strain, stiffnesses are at fixed field, and piezoelectric constants are the proper ones. All are those of one domain, with no part from moving walls, hopping defects or a change of phase. Axis 3 is c, from a cation to the anion that it bonds along c, and the tensors are averaged about it. d33f = e33/C33 and e31f = e31 − e33·C13/C33 are a clamped film's, kt² = e33²/(e33² + ε₀·ε33·C33), and the sound speed is the longitudinal one at open circuit. The effective polar frequency is that at which one vibration with all the Born charges' strength would give the ions' part of the permittivity. The shifts are means along axis 3, for a field or a strain along it, and linearity is tested only there. Coordinations are Hoppe's effective ones.", "known_errors": ["Mean errors of r²SCAN+rVV10 against measurements at room temperature, with marks that were set beforehand: undoped wurtzites' stiffness, 5% on 15 values (mark 10%); undoped wurtzites' piezoelectric constants, 17% on 6 values (mark 20%); undoped wurtzites' static permittivity, 8% on 5 values (mark 15%); AlScN's stiffness, 5% on 14 values (mark 10%) and 8% on 6 changes with doping (mark 50%); AlScN's piezoelectric constants e, 10% on 11 values (mark 20%) and 22% on 2 changes with doping (mark 50%); AlScN's piezoelectric constants d, 13% on 7 values (mark 30%); d33 in wurtzite alloys other than AlScN, 57% on 4 values (mark 30%), which misses; their gain in d33, 37% on 6 changes with doping (mark 50%); AlN alloys' coupling, 36% on 7 values (mark 30%) and 65% on 2 changes with doping (mark 50%), which misses; AlN alloys' sound speed, 6% on 5 values (mark 7%) and 20% on 3 changes with doping (mark 50%); AlN alloys' static permittivity, 19% on 8 values (mark 20%); wurtzites' optical permittivity, 12% on 11 values (mark 10%) and 37% on 5 changes with doping (mark 50%), which misses.", "For AlN and its alloys alone, the sizes were off by these amounts: static permittivity −35 to +15% (9 values); constants e −13 to +24% (14 values); constants d −22 to +28% (9 values); coupling −4 to +94% (7 values); stiffness −16 to +14% (19 values); optical permittivity −6 to −3% (3 values).", "Most alloys' measured values are films' or resonators', and laboratories differ by up to about half, so that error may not all be the method's. Strained films, GaN's piezoelectric constants and hosts other than AlN, GaN and ZnO weren't checked against measurements.", "Against denser k-meshes, in three alloys, the semilocal permittivities, stiffnesses and e33 moved by 0.2% at most, and the shears' e by under 2%.", "In 8 polar cells VASP, along our DFT code's patterns of shifts, differed on average by 12.6% in the ions' part of ε33, 1.2% in e33 and 0.3% in C33.", "In 12 nitride alloys, the standard deviation between two or three quasi-random arrangements was 0 to 8% in e33, 1 to 12% in d33f and 0 to 5% in ε33."], "phases": {"wurtzite": {"static_permittivity_33": {"r²SCAN+rVV10": 9.23, "r²SCAN": 9.26, "PBEsol": 9.87, "LDA": 9.59, "HSE06": 9.21}, "static_permittivity_11": {"r²SCAN+rVV10": 7.89, "r²SCAN": 7.91, "PBEsol": 8.39, "LDA": 8.18, "HSE06": 7.85}, "optical_permittivity_33": {"r²SCAN+rVV10": 4.46, "r²SCAN": 4.45, "PBEsol": 4.86, "LDA": 4.75, "HSE06": 4.38}, "optical_permittivity_11": {"r²SCAN+rVV10": 4.28, "r²SCAN": 4.26, "PBEsol": 4.63, "LDA": 4.53, "HSE06": 4.2}, "e33_C_per_m2": {"r²SCAN+rVV10": 1.42, "r²SCAN": 1.37, "PBEsol": 1.49, "LDA": 1.54, "HSE06": 1.44}, "e31_C_per_m2": {"r²SCAN+rVV10": -0.58, "r²SCAN": -0.56, "PBEsol": -0.62, "LDA": -0.64, "HSE06": -0.59}, "e15_C_per_m2": {"r²SCAN+rVV10": -0.32, "r²SCAN": -0.31, "PBEsol": -0.35, "LDA": -0.37, "HSE06": -0.33}, "d33_pm_per_V": {"r²SCAN+rVV10": 4.7, "r²SCAN": 4.5, "PBEsol": 5.5, "LDA": 5.4, "HSE06": 4.9}, "d31_pm_per_V": {"r²SCAN+rVV10": -2.0, "r²SCAN": -1.9, "PBEsol": -2.3, "LDA": -2.3, "HSE06": -2.0}, "d15_pm_per_V": {"r²SCAN+rVV10": -2.7, "r²SCAN": -2.5, "PBEsol": -3.2, "LDA": -3.2, "HSE06": -2.7}, "d33f_pm_per_V": {"r²SCAN+rVV10": 3.64, "r²SCAN": 3.53, "PBEsol": 4.13, "LDA": 4.09, "HSE06": 3.73}, "e31f_C_per_m2": {"r²SCAN+rVV10": -0.97, "r²SCAN": -0.93, "PBEsol": -1.05, "LDA": -1.1, "HSE06": -0.99}, "thickness_coupling_kt2_percent": {"r²SCAN+rVV10": 6.0, "r²SCAN": 5.6, "PBEsol": 6.6, "LDA": 6.9, "HSE06": 6.2}, "C33_GPa": {"r²SCAN+rVV10": 390, "r²SCAN": 389, "PBEsol": 360, "LDA": 378, "HSE06": 386}, "C11_GPa": {"r²SCAN+rVV10": 404, "r²SCAN": 403, "PBEsol": 375, "LDA": 393, "HSE06": 403}, "C12_GPa": {"r²SCAN+rVV10": 140, "r²SCAN": 137, "PBEsol": 135, "LDA": 143, "HSE06": 140}, "C13_GPa": {"r²SCAN+rVV10": 106, "r²SCAN": 103, "PBEsol": 105, "LDA": 111, "HSE06": 108}, "C44_GPa": {"r²SCAN+rVV10": 120, "r²SCAN": 120, "PBEsol": 109, "LDA": 113, "HSE06": 120}, "sound_speed_along_c_km_per_s": {"r²SCAN+rVV10": 10.82, "r²SCAN": 10.81, "PBEsol": 10.47, "LDA": 10.62, "HSE06": 10.79}, "gap_eV": {"r²SCAN+rVV10": 4.62, "r²SCAN": 4.63, "PBEsol": 3.88, "LDA": 4.18, "HSE06": 5.37}, "lattice_constants_A": {"r²SCAN+rVV10": [3.109, 4.993], "r²SCAN": [3.113, 4.999], "PBEsol": [3.118, 5.004], "LDA": [3.093, 4.965], "HSE06": [3.111, 4.989]}, "what_explains_them_in_r²SCAN+rVV10": {"c_over_a": 1.606, "mean_u": 0.381, "least_and_most_buckling_of_a_column_A": [0.57, 0.61], "volume_per_cation_site_A3": 20.9, "density_g_per_cm3": 3.54, "by_element": {"Al": {"coordination": 4.0, "bond_A": 1.889, "bader_charge_e": 2.5, "born_charge_11_33_e": [2.54, 2.69], "shift_against_N_pm_per_MV_per_cm": 0.2, "shift_against_N_pm_per_percent_of_strain": 0.91}, "Ga": {"coordination": 4.0, "bond_A": 1.941, "bader_charge_e": 1.66, "born_charge_11_33_e": [2.53, 2.68], "shift_against_N_pm_per_MV_per_cm": 0.22, "shift_against_N_pm_per_percent_of_strain": 0.98}, "N": {"coordination": 4.0, "bond_A": 1.893, "bader_charge_e": -2.43, "born_charge_11_33_e": [-2.54, -2.69]}}, "effective_polar_frequency_11_33_per_cm": [669, 616], "ions'_part_of_the_permittivity_33": {"linear": 4.77, "between fields of ±1 MV/cm": 4.76}, "with_the_ions_clamped": {"e33_C_per_m2": -0.48, "C33_GPa": 475}, "ions'_part_of_e33_C_per_m2": {"linear": 1.89, "between strains of ±0.5%": 1.9}}}}, "changes": {"from": "AlN, stress-free", "the wurtzite phase's static permittivity along c": {"r²SCAN+rVV10": 0.08, "r²SCAN": 0.09, "PBEsol": 0.08, "LDA": 0.06, "HSE06": 0.06, "methods_agree_on_the_sign": "yes"}, "the wurtzite phase's e33, in C/m²": {"r²SCAN+rVV10": -0.09, "r²SCAN": -0.09, "PBEsol": -0.1, "LDA": -0.1, "HSE06": -0.09, "methods_agree_on_the_sign": "yes"}, "the wurtzite phase's d33 with its plane clamped, in pm/V": {"r²SCAN+rVV10": -0.28, "r²SCAN": -0.28, "PBEsol": -0.35, "LDA": -0.34, "HSE06": -0.29, "methods_agree_on_the_sign": "yes"}, "the wurtzite phase's thickness coupling kt², in %": {"r²SCAN+rVV10": -0.8, "r²SCAN": -0.8, "PBEsol": -1.0, "LDA": -1.0, "HSE06": -0.9, "methods_agree_on_the_sign": "yes"}, "the wurtzite phase's C33, in GPa": {"r²SCAN+rVV10": 6, "r²SCAN": 5, "PBEsol": 6, "LDA": 7, "HSE06": 5, "methods_agree_on_the_sign": "yes"}}, "r²SCAN+rVV10_structure_of_the_wurtzite_phase": {"cell_A": [[9.328, 0.0, 0.0], [0.0, 10.771, 0.0], [0.0, 0.0, 9.986]], "fractional_positions": {"Al": "0.9997 0.0003 0.9999; 0.1664 0.2500 0.9999; 0.0002 0.1666 0.2498; 0.1659 0.4165 0.2489; 0.9992 0.0001 0.4998; 0.1657 0.2501 0.5000; 0.0000 0.1666 0.7497; 0.1652 0.4164 0.7512; 0.9996 0.5001 0.9998; 0.1662 0.7499 0.0000; 0.0006 0.6665 0.2499; 0.1661 0.9165 0.2486; 0.9990 0.4999 0.4999; 0.1656 0.7501 0.4999; 0.0002 0.6665 0.7498; 0.1656 0.9164 0.7510; 0.3332 0.0000 0.9998; 0.5002 0.2491 0.0012; 0.3328 0.1669 0.2489; 0.5000 0.4158 0.2490; 0.5009 0.2494 0.4990; 0.3328 0.1667 0.7511; 0.3326 0.5004 0.0011; 0.5000 0.7501 0.9990; 0.3326 0.6674 0.2491; 0.5000 0.9173 0.2489; 0.5003 0.7504 0.5013; 0.3326 0.6682 0.7512; 0.5007 0.9167 0.7511; 0.6671 0.0000 0.9998; 0.8334 0.2499 0.9998; 0.6670 0.1663 0.2498; 0.8341 0.4158 0.2499; 0.6678 0.9999 0.4999; 0.8334 0.2498 0.4997; 0.6672 0.1658 0.7499; 0.8342 0.4162 0.7500; 0.6677 0.5000 0.0001; 0.8339 0.7503 0.9988; 0.8339 0.9174 0.2498; 0.6680 0.4995 0.5002; 0.8341 0.7504 0.5009; 0.6672 0.6673 0.7499; 0.8337 0.9169 0.7499", "Ga": "0.3331 0.0000 0.5005; 0.5004 0.4161 0.7518; 0.3330 0.5002 0.4996; 0.6668 0.6670 0.2507", "N": "0.0000 0.0006 0.1899; 0.1662 0.2500 0.1898; 0.9998 0.1663 0.4404; 0.1621 0.4149 0.4384; 0.0001 0.0002 0.6903; 0.1667 0.2501 0.6906; 0.0000 0.1667 0.9400; 0.1664 0.4166 0.9413; 0.9995 0.5002 0.1900; 0.1662 0.7499 0.1898; 0.9996 0.6662 0.4405; 0.1623 0.9151 0.4385; 0.0000 0.4999 0.6903; 0.1663 0.7505 0.6903; 0.0001 0.6664 0.9398; 0.1662 0.9166 0.9412; 0.3329 0.0002 0.1904; 0.5001 0.2489 0.1908; 0.3329 0.1707 0.4385; 0.5043 0.4150 0.4390; 0.3329 0.9996 0.6960; 0.5000 0.2457 0.6887; 0.3333 0.1670 0.9411; 0.5000 0.4164 0.9467; 0.3331 0.5002 0.1916; 0.4964 0.7520 0.1881; 0.3334 0.6713 0.4387; 0.5042 0.9151 0.4387; 0.3293 0.5021 0.6943; 0.4997 0.7502 0.6915; 0.3330 0.6668 0.9410; 0.5004 0.9170 0.9409; 0.6671 0.0000 0.1900; 0.8336 0.2495 0.1903; 0.6673 0.1660 0.4401; 0.8336 0.4162 0.4401; 0.6670 0.9995 0.6903; 0.8333 0.2498 0.6903; 0.6667 0.1666 0.9403; 0.8336 0.4163 0.9401; 0.6674 0.4962 0.1893; 0.8375 0.7522 0.1886; 0.6670 0.6666 0.4460; 0.8335 0.9164 0.4403; 0.6707 0.5016 0.6897; 0.8341 0.7505 0.6911; 0.6669 0.6666 0.9404; 0.8335 0.9170 0.9399"}}, "run_times": ["one phase's search with PET-MAD, and its r²SCAN+rVV10 relaxations in our DFT code (96 atoms): 129 s on 4 vCPUs (AMD EPYC).", "one phase's search with PET-MAD, and its r²SCAN+rVV10 relaxations in our DFT code (96 atoms): 95 s on 8 vCPUs (AMD EPYC).", "r²SCAN+rVV10 relaxations and responses to fields and strains, for 1 phase, in our DFT code (96 atoms): 760 s on 8 vCPUs (AMD EPYC).", "the phases relaxed again in r²SCAN, in our DFT code, with steps from PET-MAD (96 atoms): 48 s on 4 vCPUs (AMD EPYC).", "r²SCAN relaxations and responses to fields and strains, for 1 phase, in our DFT code (96 atoms): 494 s on 8 vCPUs (AMD EPYC).", "the phases relaxed again in PBEsol, in our DFT code, with steps from PET-MAD (96 atoms): 35 s on 4 vCPUs (AMD EPYC).", "PBEsol relaxations and responses to fields and strains, for 1 phase, in our DFT code (96 atoms): 342 s on 8 vCPUs (AMD EPYC).", "the phases relaxed again in LDA, in our DFT code, with steps from PET-MAD (96 atoms): 25 s on 4 vCPUs (AMD EPYC).", "LDA relaxations and responses to fields and strains, for 1 phase, in our DFT code (96 atoms): 350 s on 8 vCPUs (AMD EPYC).", "HSE06 relaxations and responses to fields and strains, for 1 phase, in our DFT code (96 atoms): 105 s on one H100."]}